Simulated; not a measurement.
{"formula": "Ba2CoSbO6", "space_group": "I4/mmm", "property": "altermagnetism and spin splitting", "method": {"name": "r²SCAN+U (U = 2.3 eV on Co)", "program": "dft", "known_error": "Its classing of a given order agreed with a second analysis for all 137 antiferromagnets in our tests, so it is as sure as the calculated order and structure."}, "notes": ["These values belong to the calculated collinear order, which may well not be the real one, and another order would have others.", "In the calculated order, spins are opposed in all of the Co–Co pairs at 5.70 Å and in none at 5.83 Å. The real crystal's pattern can be another.", "The values leave out spin–orbit coupling.", "The remaining notes are on the crystal's structure and ground state.", "In our tests on oxides, the gap in r²SCAN with a U missed measured ones by 0.5 eV on average, and was about as often too wide as too narrow.", "r²SCAN+U can choose the wrong magnetic order, or give one to a crystal that really has none."], "values": {"is_altermagnet": false, "largest_spin_moment_within_a_sphere_μB": 2.94}, "structure": {"cell": {"a": 5.831, "c": 7.86}, "sites": [["Ba", "4d", 0, 0.5, 0.25], ["Co", "2a", 0, 0, 0], ["Sb", "2b", 0, 0, 0.5], ["O", "4e", 0, 0, 0.2395], ["O", "8h", 0.2599, 0.2599, 0]], "relaxed_in": "r²SCAN+U (U = 2.3 eV on Co)", "starting_structure": "a calculated one from the Alexandria database"}, "ground_state": {"method": "r²SCAN+U", "program": "dft", "energy_above_hull_meV_per_atom": 10, "magnetic_order": "antiferromagnetic", "kind_of_order_is_decided_in_this_method": false}, "notes_on_the_results": {"notes": ["It isn't an altermagnet, since a translation takes one spin's atoms to the other's, which makes the two spins' bands the same at every k-point. None of the orders that were searched is one.", "The remaining notes are on the crystal's structure and ground state.", "The crystal lies 10 meV per atom above another structure of this formula, one built by analogy with a form of Ba₂CoIrO₆, in space group C2/m."]}}